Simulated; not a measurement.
{"material": "amorphous Mg₀.₉Y₀.₁O₁.₀₅ on 4H-SiC", "family": "amorphous insulators on GaN and silicon carbide", "design": {"channel": "4H-SiC", "host": "Mg", "guest": "Y", "share": 0.1, "nitrogen": 0}, "what": "one cell of amorphous Mg₀.₉Y₀.₁O₁.₀₅", "formula": "Mg56Y6O65", "method": "Quenched from the melt with the learned potential PET-MAD, which also gave the vibrations, and relaxed with its cell in r²SCAN (our DFT code). The gap with vibrations is from one snapshot, so its difference from the gap at rest is noisy. A gap is at Γ. It passes over one filled level for every 20 anions, and up to as many empty ones that are spread over fewer than ten atoms. The optical permittivity is from r²SCAN in VASP.", "check_against_measurements": {"summary": "Barriers for holes were compared with 18 photoemission values from three groups, mostly of simple oxides on GaN. A change of insulator within one group's values was 0.63 eV off, against 1.03 eV for predicting no change, but among the metal oxides alone it was hardly better than predicting no change. Barriers for electrons failed the same check (1.6 eV off, no better than no change), and oxynitrides, the interface's own dipole and the other properties are unchecked.", "properties": {"barrier for holes": {"bar": "missed, with an error in a change of 0.63 eV, where 0.5 was allowed and predicting no change gives 1.03", "least_change_taken_as_resolved": "0.65 eV"}}, "failed": {"barrier for electrons": "an error in a change of 1.63 eV, against a bar of 0.50 and 1.60 for predicting no change"}}, "known_limit": "Against 12 measured cases on GaN and SiC, ten of this method's conduction edges were within about 0.8 eV, as often high as low. MgO's was about 3 eV too low, and that of an oxide of Al and Ti 1.5 eV too high. So a change in the barrier for electrons between insulators was no better than predicting none.", "caveats": ["By our own rule, a cell is partly crystallised if its cations' strongest Bragg peak is over half a perfect crystal's. Glassy ones have 0.15 to 0.4 of it, and some lie between.", "The hybrid's gaps of these glasses can miss those of real films by about 2 eV either way. Silica's is 9.9 eV against a measured 8.9 (Afanas'ev and Stesmans, 2000), and MgO's barriers on GaN are 2.3 eV for holes and 0.1 for electrons, against a measured 1.2 and 2.8 (Supardan and colleagues, 2019)."], "quench_ps": 13.8, "partly_crystallised": false, "density_g_cm3": 3.165, "optical_permittivity_zz": 2.994, "gap_ev": {"r2scan": 3.375, "hse06": 4.33, "dielectric_dependent_pbe0": 5.839, "dielectric_dependent_pbe0_with_vibrations": 5.5}, "cations": {"Mg": {"anions_around": 4.518, "median_bond_angstrom": 2.024}, "Y": {"anions_around": 6.5, "median_bond_angstrom": 2.293}}, "largest_force_left_ev_angstrom": 0.027, "structure_from_learned_potential": {"lattice_angstrom": [[11.529, 0.0, 0.0], [0.0, 11.529, 0.0], [0.0, 0.0, 11.529]], "sites_fractional": [["Mg", 0.1504, 0.6526, 0.6814], ["O", 0.7755, 0.5157, 0.8747], ["O", 0.3827, 0.009, 0.162], ["Y", 0.2134, 0.9533, 0.9096], ["O", 0.2675, 0.4432, 0.3912], ["O", 0.23, 0.2345, 0.4812], ["O", 0.8454, 0.9567, 0.3878], ["Mg", 0.6694, 0.1406, 0.881], ["O", 0.5997, 0.0433, 0.758], ["Mg", 0.198, 0.6821, 0.9558], ["O", 0.6795, 0.6757, 0.3105], ["O", 0.8862, 0.1116, 0.1964], ["O", 0.4127, 0.3824, 0.5732], ["O", 0.9416, 0.7459, 0.2406], ["Mg", 0.9691, 0.5644, 0.8845], ["O", 0.4138, 0.9114, 0.9244], ["Mg", 0.4388, 0.0196, 0.7879], ["Mg", 0.3747, 0.2399, 0.8835], ["Mg", 0.1165, 0.7675, 0.1995], ["Mg", 0.2717, 0.1497, 0.1475], ["O", 0.5608, 0.8955, 0.3517], ["Mg", 0.4686, 0.897, 0.5007], ["Mg", 0.38, 0.852, 0.0909], ["Mg", 0.9135, 0.7541, 0.7153], ["Mg", 0.2407, 0.7795, 0.4205], ["Mg", 0.3622, 0.4877, 0.808], ["Mg", 0.698, 0.467, 0.7285], ["Mg", 0.6106, 0.3691, 0.9403], ["O", 0.0947, 0.8798, 0.3264], ["Mg", 0.4729, 0.389, 0.2005], ["Mg", 0.8472, 0.3498, 0.9282], ["Mg", 0.2403, 0.3978, 0.5631], ["Mg", 0.8896, 0.7315, 0.0804], ["O", 0.0819, 0.0377, 0.552], ["Mg", 0.0123, 0.4708, 0.1352], ["Mg", 0.0608, 0.2198, 0.5318], ["Mg", 0.1596, 0.018, 0.3872], ["O", 0.6386, 0.5853, 0.5732], ["O", 0.478, 0.7234, 0.146], ["O", 0.359, 0.6225, 0.9153], ["Mg", 0.1993, 0.3002, 0.3077], ["O", 0.2794, 0.9766, 0.7282], ["Mg", 0.6413, 0.6577, 0.1393], ["O", 0.2121, 0.8152, 0.0621], ["Mg", 0.6187, 0.07, 0.5869], ["O", 0.1679, 0.3005, 0.1042], ["Mg", 0.6605, 0.3089, 0.4089], ["O", 0.3882, 0.2445, 0.2594], ["O", 0.1321, 0.7507, 0.5463], ["O", 0.6337, 0.8948, 0.5681], ["Mg", 0.8474, 0.6114, 0.2889], ["Mg", 0.8706, 0.5926, 0.5659], ["O", 0.1453, 0.1377, 0.2677], ["Mg", 0.2344, 0.4413, 0.0402], ["Mg", 0.9419, 0.8978, 0.8997], ["O", 0.402, 0.1806, 0.7284], ["O", 0.2848, 0.122, 0.969], ["O", 0.5243, 0.2105, 0.9526], ["Y", 0.1056, 0.2541, 0.9109], ["Mg", 0.8295, 0.1199, 0.3574], ["O", 0.765, 0.434, 0.3364], ["Y", 0.5101, 0.0675, 0.2938], ["Mg", 0.3163, 0.5732, 0.2959], ["Mg", 0.1551, 0.8906, 0.6415], ["O", 0.7215, 0.7566, 0.0392], ["O", 0.0351, 0.3833, 0.2822], ["O", 0.9135, 0.9106, 0.0729], ["Mg", 0.5138, 0.2976, 0.6741], ["Mg", 0.3764, 0.7626, 0.8109], ["Mg", 0.4726, 0.0624, 0.0264], ["Mg", 0.725, 0.1687, 0.1499], ["O", 0.7456, 0.7766, 0.7609], ["O", 0.1707, 0.6549, 0.3136], ["O", 0.2966, 0.9328, 0.4729], ["Y", 0.435, 0.5769, 0.5659], ["Mg", 0.7567, 0.6802, 0.8951], ["O", 0.6251, 0.0391, 0.1034], ["O", 0.7284, 0.3058, 0.0544], ["Mg", 0.9163, 0.3956, 0.4187], ["O", 0.9557, 0.2478, 0.0229], ["Mg", 0.517, 0.7474, 0.3054], ["O", 0.7948, 0.0142, 0.9061], ["O", 0.4768, 0.0791, 0.4904], ["Mg", 0.021, 0.2272, 0.1857], ["Y", 0.8161, 0.2413, 0.6433], ["O", 0.8695, 0.769, 0.5368], ["O", 0.8587, 0.5488, 0.1293], ["Mg", 0.9183, 0.9435, 0.5434], ["O", 0.2723, 0.3708, 0.8897], ["Mg", 0.6478, 0.5383, 0.4067], ["O", 0.1048, 0.5598, 0.0243], ["O", 0.5841, 0.4939, 0.0959], ["Mg", 0.9942, 0.0659, 0.7261], ["O", 0.0128, 0.2321, 0.7023], ["O", 0.9987, 0.4035, 0.859], ["Mg", 0.9966, 0.4209, 0.6889], ["Mg", 0.0082, 0.7419, 0.4164], ["O", 0.9878, 0.5999, 0.7064], ["O", 0.3477, 0.4932, 0.1515], ["O", 0.8275, 0.0501, 0.6451], ["O", 0.2741, 0.5391, 0.668], ["O", 0.3987, 0.6845, 0.4075], ["O", 0.0718, 0.4051, 0.5356], ["O", 0.9478, 0.5736, 0.4182], ["O", 0.9947, 0.8973, 0.7279], ["Mg", 0.7204, 0.8481, 0.4236], ["Mg", 0.6289, 0.7449, 0.6457], ["O", 0.6417, 0.2449, 0.5679], ["Mg", 0.3988, 0.326, 0.4165], ["Mg", 0.7384, 0.4324, 0.1603], ["O", 0.5295, 0.4312, 0.7908], ["Mg", 0.7316, 0.9238, 0.0428], ["O", 0.8992, 0.2312, 0.4616], ["O", 0.9286, 0.7266, 0.9106], ["O", 0.46, 0.7389, 0.6677], ["Mg", 0.9389, 0.9281, 0.2452], ["Y", 0.3109, 0.1005, 0.5808], ["O", 0.8329, 0.4324, 0.6164], ["Mg", 0.4425, 0.5875, 0.0537], ["O", 0.2004, 0.7672, 0.8066], ["Mg", 0.1062, 0.511, 0.3937], ["Mg", 0.7357, 0.9464, 0.7477], ["O", 0.6713, 0.1757, 0.3106], ["O", 0.5316, 0.4216, 0.3616], ["Mg", 0.9208, 0.0805, 0.0237], ["O", 0.7308, 0.2865, 0.8125], ["O", 0.046, 0.0517, 0.8994]]}, "structure_after_r2scan": {"lattice_angstrom": [[11.666, 0.056, -0.097], [0.056, 11.509, 0.208], [-0.097, 0.208, 11.472]], "sites_fractional": [["Mg", 0.1451, 0.6466, 0.6696], ["O", 0.7387, 0.4977, 0.8777], ["O", 0.4026, 0.0223, 0.1664], ["Y", 0.2293, 0.9707, 0.9168], ["O", 0.2626, 0.4447, 0.3888], ["O", 0.2223, 0.2318, 0.4861], ["O", 0.8497, 0.952, 0.3933], ["Mg", 0.6767, 0.1296, 0.889], ["O", 0.6061, 0.0418, 0.7629], ["Mg", 0.2155, 0.6942, 0.9564], ["O", 0.68, 0.6788, 0.3165], ["O", 0.8912, 0.1042, 0.2016], ["O", 0.4062, 0.3785, 0.5702], ["O", 0.9363, 0.7454, 0.2449], ["Mg", 0.007, 0.5738, 0.8853], ["O", 0.4219, 0.9422, 0.9407], ["Mg", 0.449, 0.0199, 0.7888], ["Mg", 0.3703, 0.244, 0.8857], ["Mg", 0.1113, 0.7744, 0.193], ["Mg", 0.2839, 0.155, 0.1535], ["O", 0.5618, 0.8966, 0.3634], ["Mg", 0.4704, 0.889, 0.5159], ["Mg", 0.3875, 0.8669, 0.097], ["Mg", 0.9029, 0.7476, 0.7214], ["Mg", 0.2386, 0.7855, 0.4139], ["Mg", 0.3653, 0.4935, 0.8056], ["Mg", 0.6836, 0.471, 0.7172], ["Mg", 0.6181, 0.3668, 0.9264], ["O", 0.0929, 0.8841, 0.3177], ["Mg", 0.4786, 0.3993, 0.1989], ["Mg", 0.844, 0.3497, 0.9295], ["Mg", 0.2383, 0.3926, 0.5663], ["Mg", 0.8912, 0.7203, 0.0824], ["O", 0.0925, 0.0325, 0.5498], ["Mg", 0.0283, 0.4693, 0.1351], ["Mg", 0.0559, 0.2125, 0.5467], ["Mg", 0.1574, 0.0194, 0.3813], ["O", 0.6265, 0.5813, 0.5744], ["O", 0.4799, 0.7343, 0.1476], ["O", 0.3687, 0.6378, 0.9023], ["Mg", 0.1889, 0.2995, 0.3195], ["O", 0.2965, 0.9467, 0.729], ["Mg", 0.6381, 0.6696, 0.1478], ["O", 0.2212, 0.8275, 0.0607], ["Mg", 0.6278, 0.0679, 0.5907], ["O", 0.139, 0.3314, 0.0984], ["Mg", 0.6593, 0.3066, 0.4005], ["O", 0.3903, 0.2513, 0.2623], ["O", 0.131, 0.759, 0.5418], ["O", 0.6409, 0.8916, 0.5786], ["Mg", 0.8488, 0.6067, 0.2902], ["Mg", 0.8795, 0.5919, 0.5677], ["O", 0.1521, 0.1438, 0.2591], ["Mg", 0.237, 0.4487, 0.0353], ["Mg", 0.965, 0.881, 0.9012], ["O", 0.3853, 0.1736, 0.7337], ["O", 0.2646, 0.1432, 0.9791], ["O", 0.5215, 0.2183, 0.9523], ["Y", 0.1013, 0.2568, 0.914], ["Mg", 0.8308, 0.1157, 0.3624], ["O", 0.7651, 0.4352, 0.3358], ["Y", 0.499, 0.0712, 0.3219], ["Mg", 0.3088, 0.5764, 0.2876], ["Mg", 0.1387, 0.8853, 0.657], ["O", 0.7263, 0.7498, 0.0384], ["O", 0.0332, 0.3823, 0.2911], ["O", 0.9229, 0.8991, 0.0707], ["Mg", 0.5038, 0.287, 0.6721], ["Mg", 0.3517, 0.7681, 0.7709], ["Mg", 0.4978, 0.0683, 0.0327], ["Mg", 0.7334, 0.1666, 0.1478], ["O", 0.7374, 0.7603, 0.7656], ["O", 0.1649, 0.6574, 0.3094], ["O", 0.3066, 0.9399, 0.4473], ["Y", 0.431, 0.5708, 0.5547], ["Mg", 0.756, 0.6594, 0.9017], ["O", 0.6632, 0.047, 0.0548], ["O", 0.7292, 0.3113, 0.0596], ["Mg", 0.9168, 0.3936, 0.4199], ["O", 0.9503, 0.2295, 0.0144], ["Mg", 0.5154, 0.752, 0.3111], ["O", 0.8222, 0.0014, 0.8818], ["O", 0.4761, 0.0727, 0.514], ["Mg", 0.018, 0.2266, 0.1811], ["Y", 0.8078, 0.2445, 0.6424], ["O", 0.8667, 0.7639, 0.5413], ["O", 0.8726, 0.5456, 0.13], ["Mg", 0.9214, 0.9443, 0.552], ["O", 0.2712, 0.3798, 0.8873], ["Mg", 0.65, 0.5367, 0.4094], ["O", 0.1167, 0.5768, 0.0242], ["O", 0.5874, 0.5099, 0.108], ["Mg", 0.9492, 0.0628, 0.761], ["O", 0.9988, 0.2249, 0.7152], ["O", 0.9932, 0.4112, 0.8678], ["Mg", 0.9887, 0.4171, 0.6962], ["Mg", 0.0053, 0.7454, 0.4137], ["O", 0.9896, 0.5979, 0.7066], ["O", 0.3514, 0.502, 0.1436], ["O", 0.8148, 0.0518, 0.6355], ["O", 0.2765, 0.5441, 0.6619], ["O", 0.3915, 0.6814, 0.397], ["O", 0.0707, 0.4023, 0.5473], ["O", 0.9497, 0.5725, 0.4213], ["O", 0.9795, 0.8965, 0.723], ["Mg", 0.7253, 0.8451, 0.4346], ["Mg", 0.622, 0.7367, 0.6485], ["O", 0.6359, 0.247, 0.5636], ["Mg", 0.397, 0.3343, 0.4129], ["Mg", 0.7416, 0.441, 0.1543], ["O", 0.522, 0.4239, 0.7798], ["Mg", 0.7502, 0.9128, 0.017], ["O", 0.898, 0.2291, 0.4647], ["O", 0.924, 0.7158, 0.9096], ["O", 0.4524, 0.7485, 0.6407], ["Mg", 0.9333, 0.9258, 0.2465], ["Y", 0.3019, 0.0874, 0.5812], ["O", 0.8282, 0.4359, 0.6189], ["Mg", 0.4489, 0.601, 0.049], ["O", 0.1815, 0.7598, 0.7992], ["Mg", 0.1041, 0.5121, 0.3946], ["Mg", 0.7332, 0.9327, 0.7395], ["O", 0.6683, 0.1667, 0.3089], ["O", 0.5317, 0.4249, 0.3627], ["Mg", 0.9288, 0.0659, 0.0234], ["O", 0.7357, 0.2727, 0.8154], ["O", 0.0548, 0.0375, 0.9027]]}, "run_times": ["r²SCAN and HSE06 on the channel's crystal in our DFT code (8 atoms): 8 s on 16 vCPUs (Intel Xeon).", "melt, quench and vibrations of the glass with PET-MAD, 6 runs (127 atoms): 1,212 to 2,663 s each on 4 vCPUs (AMD EPYC, Intel Xeon).", "r²SCAN relaxation of the glass in our DFT code, 6 runs (127 atoms): 217 to 821 s each on 16 vCPUs (Intel Xeon).", "levels of the glass in our DFT code, once with HSE06 and twice with dielectric-dependent PBE0, 6 runs (127 atoms): 315 to 1,377 s each on 16 vCPUs (AMD EPYC, Intel Xeon).", "melt and quench of the insulator on the channel with PET-MAD, 10 runs (299 atoms): 959 to 2,283 s each on 16 vCPUs (AMD EPYC, Intel Xeon).", "r²SCAN relaxation of the stack in our DFT code, 10 runs (395 atoms): 210 to 557 s each on 16 vCPUs (AMD EPYC, Intel Xeon)."]}